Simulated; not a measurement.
{"formula": "Cu3ZnF7", "space_group": "R3m", "property": "plasma frequency and Fermi velocity", "method": {"name": "r²SCAN+U (U = 3 eV on Cu)", "program": "The DFT code and BoltzTraP2 26.3.1", "known_error": "In our tests on 28 metals, its plasma frequencies missed the measured ones by 13% in the median and were mostly too high, most of all in the magnets Fe and FeSn, at 1.7 and 2.6 times the measured."}, "notes": ["BoltzTraP2 interpolated the bands from 462 irreducible k-points. The sums over the Fermi surface are at 300 K, without spin–orbit coupling. The plasma frequency is Drude's, unscreened. All electrons are taken to have one mean free path λ, which isn't calculated. Correlations that make electrons heavier are left out.", "These figures depend on the U, and this method can leave a real Mott insulator metallic.", "These are the figures of the magnetic order that is given, and can change much with that order.", "The remaining notes are on the crystal's structure and ground state.", "r²SCAN+U can choose the wrong magnetic order, or give one to a crystal that really has none."], "caution": "The crystal's structure or ground state is in some doubt; see the notes after the results.", "structure": {"cell": {"a": 8.625, "c": 7.128}, "sites": [["Cu", "9b", 0.124, 0.876, 0], ["Zn", "3a", 0, 0, 0.5758], ["F", "3a", 0, 0, 0.8598], ["F", "9b", 0.2105, 0.7895, 0.1972], ["F", "9b", 0.2025, 0.7975, 0.7752]], "relaxed_in": "r²SCAN+U (U = 3 eV on Cu)", "starting_structure": "a calculated one from the Alexandria database"}, "values": {"plasma_frequency_eV": 0.32, "rms_fermi_velocity_1e5_m_per_s": 0.49, "resistivity_times_mean_free_path_1e-16_ohm_m2": 253, "lowest_plasma_frequency_eV": 0.29, "highest_plasma_frequency_eV": 0.37, "resistivity_times_mean_free_path_along_best_axis_1e-16_ohm_m2": 181, "resistivity_times_mean_free_path_along_worst_axis_1e-16_ohm_m2": 314, "spin_polarisation_of_current_percent": -100}, "ground_state": {"method": "r²SCAN+U", "program": "dft", "energy_above_hull_meV_per_atom": 172, "magnetic_order": "ferromagnetic", "kind_of_order_is_decided_in_this_method": false}, "notes_on_the_results": {"notes": ["The plasma frequency is 0.29 eV in the ab plane and 0.37 along c, with a root mean square of 0.32.", "The resistivity times λ is 314 × 10⁻¹⁶ Ω m² in the ab plane and 181 along c, with a harmonic mean of 253.", "The mean plasma frequency is 0.00 eV for the majority spin and 0.32 eV for the minority spin, which add in squares. In these sums the two spins have 0.00 and 0.23 states per eV and atom. With one relaxation time, the current's spin polarisation is 100%, in favour of the minority spin.", "The remaining notes are on the crystal's structure and ground state.", "The lowest calculated mixture of competing phases rests on the fitted energy of Cu, with which that metal's compounds are usually off by 0.1 eV for each of its atoms, and seldom by over 0.3. Alloys and other metal-rich compounds of Cu are left out in r²SCAN+U, and one of them might lower the mixture.", "The magnetic order is undecided, since the lowest states are too close to rank with confidence.", "The ground state's Fermi level lies about 0.3 eV above a gap of about 1.5 eV, with 1 electron between them for every 11 atoms.", "The crystal comes out as a metal with its U, which suits insulators: a U favours moments, and an order of charges or orbitals that would open a gap can be missed."]}, "run_times": {"this_property": ["r²SCAN+U single point with band energies, 5 runs (11 atoms, 800 k-points, spin-polarised): from 28 s (bands at 72 k-points) to 60 s (bands at 320 k-points) on 16 vCPUs (AMD EPYC), summing to 3.6 min.", "BoltzTraP2, band interpolation and Boltzmann transport, 3 runs (11 atoms, 3 bands): from 4 s (72 irreducible k-points) to 5 s (462 irreducible k-points) on 4 vCPUs (AMD EPYC), summing to 13 s.", "Together these used 58 vCPU-minutes."]}}